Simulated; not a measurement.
{"series": "Binding of C₅HF₆O₂⁻, to give M(III) with 1 × hexafluoroacetylacetonate, at a net charge of +2", "what_changes": "the element M", "about": "These values are gathered from the members' own records, and the series may have further members that aren't given here. A pair of members is compared in the methods that have both. The methods disagree on it if two put it in opposite orders, each by more than any stated margin, and it's otherwise too close to tell if one is within that margin. Signs are counted likewise. A percentage is null where the mean size is within the margin. Agreement between methods doesn't show that they're right.", "quantities": [{"quantity": "log₁₀ K of binding, with 12 outer waters", "methods_and_checks": ["Single points in def2-TZVPD and SMD water, with any CCSD(T) in a local approximation (DLPNO) and near its basis limit, on B3LYP-D4's structures and vibrations of the lowest forms that a learned potential proposed, at 25 °C. Any CCSD(T) has ωB97M-V's outer waters. All methods share their arrangements, which scatter by about 6 kJ/mol a solute, so small differences between members may be chance. Against 553 binding constants that were measured, or follow from measured constants, ωB97M-V's values with 12 outer waters were 2.5 powers of ten off on average (50% of their mean size), with a mean error of +1.8. The other methods' average misses were: PBE0-D3(BJ) 3.3, r²SCAN-D4 2.9, CCSD(T) 2.5 (on 131). Between like-charged cases that differ only in the ion or the ligand, the 2741 changes were off by 67% of their measured mean size, and 92% of the 1754 of a power of ten or more had the right sign. Within one oxidation state, the 2708 changes were off by 67% of their measured mean size, and 92% of the 1736 of a power of ten or more had the right sign. The check of ωB97M-V, whose marks were 2 powers of ten, 50% and 85%, was missed."], "members": [{"member": "Al", "note": "[Al(H₂O)₆]³⁺ + C₅HF₆O₂⁻ ⇌ [Al(C₅HF₆O₂)(H₂O)₄]²⁺ + 2 H₂O.", "ωB97M-V": 4.0, "PBE0-D3(BJ)": 5.8, "r²SCAN-D4": 4.4}, {"member": "Fe", "note": "[Fe(H₂O)₆]³⁺ + C₅HF₆O₂⁻ ⇌ [Fe(C₅HF₆O₂)(H₂O)₄]²⁺ + 2 H₂O.", "ωB97M-V": 4.6, "PBE0-D3(BJ)": 6.0, "r²SCAN-D4": 5.9}, {"member": "Ga", "note": "[Ga(H₂O)₆]³⁺ + C₅HF₆O₂⁻ ⇌ [Ga(C₅HF₆O₂)(H₂O)₄]²⁺ + 2 H₂O.", "ωB97M-V": 0.8, "PBE0-D3(BJ)": 2.9, "r²SCAN-D4": 1.5}, {"member": "Ru", "note": "[Ru(H₂O)₆]³⁺ + C₅HF₆O₂⁻ ⇌ [Ru(C₅HF₆O₂)(H₂O)₄]²⁺ + 2 H₂O.", "ωB97M-V": 6.5, "PBE0-D3(BJ)": 9.7, "r²SCAN-D4": 11.1}, {"member": "In", "note": "[In(H₂O)₆]³⁺ + C₅HF₆O₂⁻ ⇌ [In(C₅HF₆O₂)(H₂O)₄]²⁺ + 2 H₂O.", "ωB97M-V": 4.3, "PBE0-D3(BJ)": 5.9, "r²SCAN-D4": 4.9}, {"member": "Ce", "note": "[Ce(H₂O)₈]³⁺ + C₅HF₆O₂⁻ ⇌ [Ce(C₅HF₆O₂)(H₂O)₆]²⁺ + 2 H₂O.", "ωB97M-V": 6.5, "PBE0-D3(BJ)": 8.4, "r²SCAN-D4": 7.8}], "agreement": {"margin": 0.5, "all methods": {"on_each_member's_sign": {"agree": 6, "disagree": 0}, "on_each_pair's_order": {"agree": 11, "disagree": 0, "too_close_to_tell": 4}}, "PBE0-D3(BJ) against ωB97M-V": {"on_each_member's_sign": {"agree": 6, "disagree": 0}, "on_each_pair's_order": {"agree": 11, "disagree": 0, "too_close_to_tell": 4}, "mean_difference": 2.0, "mean_absolute_difference_as_percent_of_the_mean_size": 44.9, "mean_absolute_difference_in_changes_between_members_as_percent_of_their_mean_size": 29.2}, "r²SCAN-D4 against ωB97M-V": {"on_each_member's_sign": {"agree": 6, "disagree": 0}, "on_each_pair's_order": {"agree": 12, "disagree": 0, "too_close_to_tell": 3}, "mean_difference": 1.48, "mean_absolute_difference_as_percent_of_the_mean_size": 33.3, "mean_absolute_difference_in_changes_between_members_as_percent_of_their_mean_size": 65.3}}}, {"quantity": "log₁₀ K of binding, with no outer waters", "methods_and_checks": ["Single points in def2-TZVPD and SMD water, with any CCSD(T) in a local approximation (DLPNO) and near its basis limit, on B3LYP-D4's structures and vibrations of the lowest forms that a learned potential proposed, at 25 °C. Each species' form was chosen by ωB97M-V, allowing for outer waters, and so needn't be its lowest without them, or in another method. Against 553 binding constants that were measured, or follow from measured constants, ωB97M-V's values with no outer waters were 9.3 powers of ten off on average (185% of their mean size), with a mean error of +9.3. The other methods' average misses were: PBE0-D3(BJ) 10.0, r²SCAN-D4 10.1, LC-ωPBE-D3(BJ) 10.4, CCSD(T) 9.1 (on 188). Between like-charged cases that differ only in the ion or the ligand, the 2741 changes were off by 121% of their measured mean size, and 93% of the 1754 of a power of ten or more had the right sign. Within one oxidation state, the 2708 changes were off by 120% of their measured mean size, and 93% of the 1736 of a power of ten or more had the right sign. The check of ωB97M-V, whose marks were 2 powers of ten, 50% and 85%, was missed."], "members": [{"member": "Al", "note": "[Al(H₂O)₆]³⁺ + C₅HF₆O₂⁻ ⇌ [Al(C₅HF₆O₂)(H₂O)₄]²⁺ + 2 H₂O.", "ωB97M-V": 10.0, "PBE0-D3(BJ)": 10.1, "r²SCAN-D4": 9.4, "LC-ωPBE-D3(BJ)": 10.5}, {"member": "Fe", "note": "[Fe(H₂O)₆]³⁺ + C₅HF₆O₂⁻ ⇌ [Fe(C₅HF₆O₂)(H₂O)₄]²⁺ + 2 H₂O.", "ωB97M-V": 12.2, "PBE0-D3(BJ)": 13.0, "r²SCAN-D4": 13.5, "LC-ωPBE-D3(BJ)": 12.9}, {"member": "Ga", "note": "[Ga(H₂O)₆]³⁺ + C₅HF₆O₂⁻ ⇌ [Ga(C₅HF₆O₂)(H₂O)₄]²⁺ + 2 H₂O.", "ωB97M-V": 9.8, "PBE0-D3(BJ)": 9.9, "r²SCAN-D4": 9.5, "LC-ωPBE-D3(BJ)": 10.3}, {"member": "Ru", "note": "[Ru(H₂O)₆]³⁺ + C₅HF₆O₂⁻ ⇌ [Ru(C₅HF₆O₂)(H₂O)₄]²⁺ + 2 H₂O.", "ωB97M-V": 14.4, "PBE0-D3(BJ)": 16.4, "r²SCAN-D4": 18.1, "LC-ωPBE-D3(BJ)": 14.8}, {"member": "In", "note": "[In(H₂O)₆]³⁺ + C₅HF₆O₂⁻ ⇌ [In(C₅HF₆O₂)(H₂O)₄]²⁺ + 2 H₂O.", "ωB97M-V": 7.8, "PBE0-D3(BJ)": 7.9, "r²SCAN-D4": 7.5, "LC-ωPBE-D3(BJ)": 8.2}, {"member": "Ce", "note": "[Ce(H₂O)₈]³⁺ + C₅HF₆O₂⁻ ⇌ [Ce(C₅HF₆O₂)(H₂O)₆]²⁺ + 2 H₂O.", "ωB97M-V": 6.1, "PBE0-D3(BJ)": 6.2, "r²SCAN-D4": 6.8, "LC-ωPBE-D3(BJ)": 6.4}], "agreement": {"margin": 0.5, "all methods": {"on_each_member's_sign": {"agree": 6, "disagree": 0}, "on_each_pair's_order": {"agree": 14, "disagree": 0, "too_close_to_tell": 1}}, "PBE0-D3(BJ) against ωB97M-V": {"on_each_member's_sign": {"agree": 6, "disagree": 0}, "on_each_pair's_order": {"agree": 14, "disagree": 0, "too_close_to_tell": 1}, "mean_difference": 0.533, "mean_absolute_difference_as_percent_of_the_mean_size": 5.3, "mean_absolute_difference_in_changes_between_members_as_percent_of_their_mean_size": 21.1}, "r²SCAN-D4 against ωB97M-V": {"on_each_member's_sign": {"agree": 6, "disagree": 0}, "on_each_pair's_order": {"agree": 14, "disagree": 0, "too_close_to_tell": 1}, "mean_difference": 0.75, "mean_absolute_difference_as_percent_of_the_mean_size": 11.4, "mean_absolute_difference_in_changes_between_members_as_percent_of_their_mean_size": 49.7}, "LC-ωPBE-D3(BJ) against ωB97M-V": {"on_each_member's_sign": {"agree": 6, "disagree": 0}, "on_each_pair's_order": {"agree": 14, "disagree": 0, "too_close_to_tell": 1}, "mean_difference": 0.467, "mean_absolute_difference_as_percent_of_the_mean_size": 4.6, "mean_absolute_difference_in_changes_between_members_as_percent_of_their_mean_size": 4.4}}}, {"quantity": "the product's shortest bond from the centre to that ligand, in Å", "methods_and_checks": ["B3LYP-D4 in C-PCM water, with no outer waters. Each species' form was chosen by ωB97M-V, allowing for outer waters, and so needn't be its lowest without them, or in another method."], "members": [{"member": "Al", "note": "In [Al(C₅HF₆O₂)(H₂O)₄]²⁺.", "B3LYP-D4": 1.873}, {"member": "Fe", "note": "In [Fe(C₅HF₆O₂)(H₂O)₄]²⁺.", "B3LYP-D4": 1.977}, {"member": "Ga", "note": "In [Ga(C₅HF₆O₂)(H₂O)₄]²⁺.", "B3LYP-D4": 1.961}, {"member": "Ru", "note": "In [Ru(C₅HF₆O₂)(H₂O)₄]²⁺.", "B3LYP-D4": 1.984}, {"member": "In", "note": "In [In(C₅HF₆O₂)(H₂O)₄]²⁺.", "B3LYP-D4": 2.159}, {"member": "Ce", "note": "In [Ce(C₅HF₆O₂)(H₂O)₆]²⁺.", "B3LYP-D4": 2.471}]}]}